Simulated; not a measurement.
{"formula": "Ba3Ge5", "space_group": "Cmcm", "property": "surface energy and work function", "of": {"face": "(1 1 0)", "termination": "Ge, with Ge at 0.23 Å and 2 Ba at 0.93 Å beneath it as cut"}, "method": {"name": "r²SCAN on a slab", "program": "dft", "known_error": "In our r²SCAN tests, work functions were 0.2 eV too low on average and up to 0.7 (37 faces of 16 crystals), and five elements' mean surface energies within 21% of measurement; compounds' are untested."}, "notes": ["The surface stress is rough: in our test on one face of a metal, it went from 0.8 to 1.9 N/m with the mesh and the thickness.", "The cut breaks 22.8 Ba–Ge (3.45 to 3.62 Å) bonds per nm², for the two new faces together.", "The slab is bare and stoichiometric. A learned potential (PET-OMat) chose its cut and starting positions, from which r²SCAN relaxed it. A reconstruction may have been missed, and no other thickness was tried."], "structure": {"cell": {"a": 10.362, "b": 8.686, "c": 10.388}, "sites": [["Ba", "4c", 0, 0.1544, 0.25], ["Ba", "8e", 0.2892, 0, 0], ["Ge", "4c", 0, 0.5716, 0.25], ["Ge", "8f", 0, 0.2045, 0.5732], ["Ge", "8g", 0.1785, 0.7843, 0.25]], "relaxed_in": "r²SCAN", "starting_structure": "a calculated one from the Materials Project", "slab": {"atoms": 32, "thickness_A": 13.3, "surface_cell": {"a": 6.76, "b": 10.39, "gamma": 90.0}}}, "values": {"surface_energy_J_per_m2": 0.56, "work_function_eV": 2.68, "tensile_surface_stress_averaged_over_directions_N_per_m": 0.0, "outer_atoms_move_out_from_slab_middle_A": {"Ge": 0.07}}, "ground_state": {"method": "r²SCAN", "program": "dft", "energy_above_hull_meV_per_atom": 13, "magnetic_order": "none"}, "notes_on_the_results": {"notes": ["Another cut of this face gives 0.66 J/m²."]}, "run_times": {"this_property": ["The learned potential PET-OMat, first guess at the structure, which DFT may not use (16 atoms): 10 s on 4 vCPUs (Intel Xeon).", "The learned potential PET-OMat, screening and relaxations of candidate slabs, 3 runs (at most 112 atoms): from 32 s (1 face) to 2.9 min (13 faces) on 16 vCPUs, summing to 4.4 min.", "r²SCAN relaxation in a fixed cell, 5 runs (cell with vacuum): from 36 s (16 atoms, 36 k-points, 5 steps) to 67 s (32 atoms, 24 k-points, 6 steps) on 16 vCPUs (AMD EPYC), summing to 4.7 min.", "r²SCAN single point, 9 runs: from 19 s (16 atoms, 448 k-points) to 66 s (16 atoms, 480 k-points) on 16 vCPUs (AMD EPYC), summing to 7.0 min.", "Together these used 4.3 vCPU-hours.", "These runs were for 5 cuts of its faces together."]}}